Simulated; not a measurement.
{"formula": "CaGeSiO5", "space_group": "C2/c", "property": "point defect", "of": {"defect": "Si on Ge's site"}, "method": {"name": "DD-RSH-CAM supercell at one k-point, with the atoms held where r²SCAN left them after a search in PBEsol, and corrected for its size", "program": "VASP 6.6.1, with our DFT code for the band gap and the permittivities, and pydefect 0.10.1 for the correction"}, "notes": ["Charges from +2 to −2 were calculated, in a supercell of 80 atoms whose images lie 9.6 Å apart. There, at one mean-value k-point, away from Γ, VASP relaxed 17 defect structures with PBEsol, and then, with r²SCAN, the best at each charge that the defect held. A relaxation stops, often at its first step in the second functional, once it is predicted to gain under 4 meV more in the first or 8 meV in the second, and that gain is counted. One that runs out of steps may have up to 50 meV left. The size correction (after Kumagai and Oba) uses a static permittivity of 9.5 to 11.9 by axis.", "VASP then ran DD-RSH-CAM on four of the defect's structures and on the perfect cell, with the atoms held. Those are the states that were stable in r²SCAN or might become so, and the hybrid hasn't tested any other charge. The valence-band top is the perfect cell's highest level, moved by r²SCAN's step from its k-point to the true top, and the gap of 7.7 eV is DD-RSH-CAM's by our DFT code. DD-RSH-CAM's share of exact exchange falls from 100% at short range to 31% at long range, which is the inverse of the crystal's electronic permittivity, and is half way between at 0.3 Å.", "An electron that might trap itself beside it wasn't sought. This Si has no valence electron left to give once the defect's charge is 0, so at +2 the further holes are on the host's atoms. Only the nearest neighbours are listed, so longer bonds may be left out.", "The remaining notes are on the crystal's structure and ground state.", "The gap in r²SCAN is typically 20 to 30% too narrow, by our tests."], "caution": "Some of these results are doubtful; see the notes after them.", "structure": {"cell": {"a": 6.483, "b": 8.606, "c": 6.767, "beta": 113.52}, "sites": [["Ca", "4e", 0, 0.3326, 0.25], ["Ge", "4a", 0, 0, 0], ["Si", "4e", 0, 0.6843, 0.25], ["O", "4e", 0, 0.0714, 0.25], ["O", "8f", 0.1014, 0.2063, 0.6121], ["O", "8f", 0.1887, 0.433, 0.9148]], "relaxed_in": "r²SCAN", "starting_structure": "a calculated one from the Open Quantum Materials Database"}, "values": {"host_band_gap_eV": 7.69, "stable_charges": [2, 1, 0], "transition_levels": [{"charges": "+2/+1", "above_valence_band_eV": 0.63, "below_conduction_band_eV": 7.06}, {"charges": "+1/0", "above_valence_band_eV": 2.09, "below_conduction_band_eV": 5.6}]}, "ground_state": {"method": "r²SCAN", "program": "our DFT code", "energy_above_hull_meV_per_atom": 0, "magnetic_order": "none"}, "notes_on_the_results": {"notes": ["As the Fermi level rises through the gap, the defect's charge goes from +2 to +1, then 0. (+2/+1) lies 0.63 eV above the valence-band top and 7.06 eV below the conduction-band bottom. (+1/0) lies 2.09 eV above the valence-band top and 5.60 eV below the conduction-band bottom. No negative state was found to be stable in the gap.", "Counting from the valence-band top, the study from r²SCAN's energies, in HSE06's gap of 5.7 eV, has (+1/0) at 1.22 eV. That puts (+1/0) 4.50 eV below HSE06's conduction-band bottom. That study's energy at a charge of +1 isn't plain r²SCAN's, whose self-interaction tends to spread a carrier. The trapped hole's energy is taken from its orbital, as calculated in the same structure without that carrier.", "At a charge of 0, it has 6 O at 1.71 to 1.86 Å, where Ge had 6 O at 1.80 to 1.95 Å. At a charge of +1, with one unpaired electron and 78% of the atoms' spin on one O, it has 6 O at 1.67 to 1.83 Å, where Ge had 6 O at 1.80 to 1.95 Å. At a charge of +2, it has 5 O at 1.60 to 1.87 Å, where Ge had 6 O at 1.80 to 1.95 Å (of which 1 O is now 2.50 Å away), and lies 0.3 Å off the site, and one O atom has moved 1.4 Å off its site, and two O have formed a bond of 1.48 Å.", "At a charge of +2, DD-RSH-CAM leaves a force of 2.1 eV/Å, net of any in the perfect cell, on an atom, so that state might gain up to some tenths of an eV by relaxing. With self-interaction taken out, the study in r²SCAN traps a hole 1.22 eV from the valence-band top, at a charge of +1. Methods can differ by half an eV or more on such a carrier, even on one structure.", "In the study in r²SCAN, the last hole at a charge of +2 is bound hardly more deeply, if at all, than one that traps itself in the perfect crystal, which gains 0.95 eV with its self-interaction avoided. So it may belong or pass to the host, and that charge may not be stable. In our tests on nine oxides of Zn, Cd or main-group metals, DD-RSH-CAM's gap was always wider than the measured one, by 0.7 eV on average. So this gap may be too wide, and levels may lie nearer one edge or both than is given."], "on_the_method": {"known_error": "This sort of defect wasn't checked systematically, but donors' levels deeper than 0.1 eV were 0.4 eV from measured ones on average, and anion vacancies' 0.2 eV."}}, "run_times": {"this_property": ["Our DFT code, r²SCAN DFPT permittivity and Born charges with their ground state (16 atoms, 63 k-points, further k-points of its own for the field's response): 14 s on 16 vCPUs (AMD EPYC).", "Our DFT code, RPA@r²SCAN dielectric matrix at one q-point with its ground state (16 atoms, 3 k-points, 722 empty bands, 150 eV screening cutoff): 11 s on 16 vCPUs (AMD EPYC).", "Our DFT code, DD-RSH-CAM single point (16 atoms, 30 k-points): 36 s on 16 vCPUs (AMD EPYC).", "Our DFT code, DD-RSH-CAM's screened stand-in single point with band energies (16 atoms, 30 k-points, bands at 1 k-point): 44 s on 16 vCPUs (AMD EPYC).", "Our DFT code, r²SCAN single point (16 atoms, 63 k-points): 8 s on 4 vCPUs (AMD EPYC).", "Our DFT code, HSE06 single point with band energies (16 atoms, 30 k-points, bands at 1 k-point): 46 s on 16 vCPUs (AMD EPYC).", "Our DFT code, r²SCAN single point with band energies (16 atoms, 135 k-points, bands at 4 k-points): 15 s on 4 vCPUs (AMD EPYC).", "Our DFT code, r²SCAN DFPT Γ-point phonons, permittivity and Born charges with their ground state (16 atoms, 63 k-points, further k-points of its own for the field's response): 18 s on 16 vCPUs (AMD EPYC).", "pydefect, finite-size charge corrections, 22 runs: 2 to 3 s each on 4 vCPUs, summing to 54 s.", "Its runs, timed or not, include those on the perfect crystal, and the semilocal search for the defect's structures."]}}